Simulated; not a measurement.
{"fragment": "SiH2I2", "formula": "SiH2I2", "covered_by": "Cl*, 9 in the cell, or 7.8 a nm²", "face": "NiSi₂(111)", "about": "Part of a network of reactions for the thermal atomic layer deposition of NiSi2 on itself. The slab was cut from the crystal at rev-vdW-DF2's lattice (a = 5.437 Å), and is 10.9 Å thick, with its lowest 50% of atoms held and Si outermost. In rev-vdW-DF2 it had the lowest surface energy of 18 endings of 9 low-index faces that aren't polar, each in its smallest cell, at chemical potentials midway between those of the film's equilibria with its two neighbouring solids. In rev-vdW-DF2's tests of this slab with Cl, CO and an adatom, a finer k-mesh than the energies' moved an energy of adsorption by up to 0.02 eV (2.5%), a wider cell (where the site was the same) by 0.009 eV (1.1%), and more held layers by 0.01 eV (1.2%), where the percentages are of those energies' mean size.", "method": "Plane-wave PAW DFT in our DFT code. rev-vdW-DF2 made the structures and vibrations, from starts that learned potentials proposed, and r²SCAN+rVV10, optB88-vdW and RPBE are single points on those structures. optB88-vdW is close kin to rev-vdW-DF2, so their agreement shows little. RPBE has no dispersion, so it binds large fragments too weakly, to the slab and to each other. A star marks what is adsorbed. Energies are electronic, with no zero-point energy unless they say so. PET-MAD ran with D3 dispersion. The slab is Ni36Si72, with its lowest 54 atoms held, in a cell of 1.15 nm² by 32.5 Å, with a dipole correction. Its k-mesh is 2×2 shifted for structures and 3×3 shifted for energies, which are extrapolated from a Gaussian smearing of 0.2 eV. Each energy had a search for lower electronic states. rev-vdW-DF2's also tested for a magnet, and the other methods have spin only where it found one. In a bond or a structure the slab's atoms are marked (s) and the layer's (l), and z is from the slab's highest atom under the layer alone. Atoms count as bonded within 1.22 times the sum of their covalent radii plus 0.1 Å, and hollows of different stacking aren't told apart. Wavenumbers are with the slab held still, so by the reduced mass the stretch of a bond to one of its atoms is too low, by up to about half where that atom is much the lighter. The layer is held still too, so the stretch of a heavy atom's bond to one of its light atoms can be several times too low. The layer's copies are spectators, and whatever the equation names is added to them. Every structure has that same count, which stay whole on the slab but are arranged anew, and its energy is taken against the layer alone, as its own search arranged it, which needn't be the lowest way. What is added can squeeze the spectators into the rest of a small cell, which can cost more than on a wide face at this coverage. Only a metal atom that is added, bare or in a complex, may bond to spectators, and not if one of its ligands is their like. Any other bond to one counts as another species, and so as another step. Whether such a layer would form, or last at a process's temperature, isn't tested here.", "the_layer_alone_in_rev-vdW-DF2": {"copies_by_their_bonds": {"Cl to 1 Si": 9}}, "known_errors": ["Against 9 binding energies of H, O and small molecules on Ru, Rh and Ir, derived from measurements, the mean absolute error was 0.33 eV (29% of the mean size) in rev-vdW-DF2, 0.49 (43%) in r²SCAN+rVV10, 0.33 (29%) in optB88-vdW and 0.29 (25%) in RPBE. In rev-vdW-DF2, all of them were too strong. RPBE's error is mostly that of NH₃ and two alkanes, which it binds too weakly or not at all. In rev-vdW-DF2, 7 differences between them of over 0.2 eV (0.61 on average) were 25% off, and 100% had the right sign. So rev-vdW-DF2 missed our pass mark (0.2 eV and 25%, with differences under 50% off and 85% right in sign). Trends between faces are barely tested. No measured case had a halogen, a precursor or a large ligand, or was on Mo or a compound.", "That check is of clean faces. Among spectators only two values were checked, water's binding among O on Ru and CO's barrier to burning among O on Rh (with 0.44 of a layer, against the measured 0.5), and the mean absolute error was 0.18 eV (20% of the mean size) in rev-vdW-DF2, 0.33 (37%) in r²SCAN+rVV10, 0.18 (21%) in optB88-vdW and 0.27 (30%) in RPBE. These are too few for a pass.", "A lower arrangement may exist. A fragment that is no step's reactant has seldom had such a start.", "Of 161 random states and tops on covered faces, a search twice as long from another seed found one lower by over 0.1 eV for 29 (18%), by 1.12 eV at most, and only a higher one for 25. It found one for 1 of the 2 that had none.", "In 14 random cases with no spin in the narrower cells, VASP's r²SCAN+rVV10 gave the saddles' heights over their two ends within 0.008 eV of this program's on average (1.0% of their mean size), and 0.04 eV at worst."], "search": "The learned potential PET-MAD relaxed 56 starts, and then 32 changes to the lowest. The starts brought the free molecule down onto the layer or into a hole in it, or took its poses from the clean face, so a lower form may lie behind a barrier. Another learned potential relaxed the lowest again. DFT relaxed 5 of the proposed structures.", "reaction": "SiH2I2(g) → SiH2I2*", "its_energy_eV": {"covered": {"rev-vdW-DF2": -0.33, "r²SCAN+rVV10": -0.35, "optB88-vdW": -0.46, "RPBE": 0.16, "range": "0.62 eV, 191% of their mean size (0.13 eV without RPBE)", "signs": "differ, but only by RPBE's"}, "clean": {"rev-vdW-DF2": -0.54, "r²SCAN+rVV10": -0.54, "optB88-vdW": -0.65, "RPBE": 0.25}}, "rise_from_the_clean_face_eV": {"rev-vdW-DF2": 0.22, "r²SCAN+rVV10": 0.19, "optB88-vdW": 0.18, "RPBE": -0.09, "range": "0.31 eV, 182% of their mean size (0.04 eV without RPBE)", "signs": "differ, but only by RPBE's"}, "in_rev-vdW-DF2": {"bonded": "it lies clear of the slab", "bonded_on_the_clean_face": "no bond to the slab", "bonds_to_the_slab_Å": "none, and the nearest contact is 4.94 Å", "own_bonds_Å": {"I1–Si2": 2.45, "Si2–H3": 1.49, "Si2–H4": 1.49, "Si2–I5": 2.45}, "bader_charge_e": 0.04, "bader_charges_e": {"I1": -0.5, "Si2": 2.28, "H3": -0.62, "H4": -0.62, "I5": -0.5}, "work_function_eV": {"the_layer_alone": 5.79, "with_it": 5.74}, "wavenumbers_cm-1": "7 10 18 24 24 61 81 312 375 479 639 762 898 2172 2196", "to_the_nearest_spectators_Å": ["H3–Cl(l) 3.94", "I5–Cl(l) 3.97", "I1–Cl(l) 3.98"], "structure_Å": "I1 0.00 0.00 5.43; Si2 2.20 1.07 5.63; H3 3.07 0.57 4.54; H4 2.75 0.76 6.97; I5 2.04 3.51 5.43; Cl(l) 5.74 -0.97 2.08; Cl(l) 3.82 2.37 2.06; Cl(l) 1.89 -0.99 2.06"}, "run_times": ["a search for a fragment's layers with the learned potential PET-MAD (126 atoms): 3,204 s on 16 vCPUs (AMD EPYC).", "anneals by molecular dynamics, and relaxations with a learned potential, and not DFT (117 atoms): 28 s on one shared H100.", "relaxations with a learned potential, and not DFT, 2 runs (117 to 122 atoms): 1 to 2 s each on one shared H100.", "rev-vdW-DF2 relaxation of a slab in our DFT code, 6 runs (117 to 122 atoms): 87 to 271 s each on 16 vCPUs (AMD EPYC, Intel Xeon).", "rev-vdW-DF2 single point on a slab in our DFT code, with a search for lower electronic states, 4 runs (117 to 122 atoms): 49 to 1,054 s each on 16 vCPUs (AMD EPYC, Intel Xeon).", "a search for a fragment's poses with the learned potential PET-MAD (113 atoms): 579 s on 16 vCPUs (AMD EPYC).", "a search for a fragment's poses among spectators with the learned potential PET-MAD (122 atoms): 368 s on 16 vCPUs (Intel Xeon).", "r²SCAN+rVV10 single point on a slab in our DFT code, with a search for lower electronic states, 2 runs (117 to 122 atoms): 202 to 393 s each on 16 vCPUs (AMD EPYC).", "optB88-vdW single point on a slab in our DFT code, with a search for lower electronic states, 2 runs (117 to 122 atoms): 56 to 90 s each on 16 vCPUs (AMD EPYC, Intel Xeon).", "RPBE single point on a slab in our DFT code, with a search for lower electronic states, 2 runs (117 to 122 atoms): 67 to 91 s each on 16 vCPUs (AMD EPYC, Intel Xeon).", "rev-vdW-DF2 force constants of an adsorbate by finite differences in our DFT code (122 atoms): 1,701 s on 16 vCPUs (Intel Xeon)."]}